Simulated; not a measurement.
{"formula": "CH8BN", "space_group": "Pnma", "property": "spin–orbit splittings at the band edges", "method": {"name": "r²SCAN with spin–orbit coupling", "program": "dft", "known_error": "In our tests on 11 semiconductors with no atom heavier than tellurium, r²SCAN's split-off energies were typically 5% under the measured ones (in Carrier and Wei, arXiv:cond-mat/0403409), while its gaps are usually too narrow, and its spin splittings have had only one test against measurement (Sakano et al., arXiv:1205.3005)."}, "notes": ["The bands, and so the gap, were made self-consistent with spin–orbit coupling, with no atom moved.", "The crystal has an inversion, which with time reversal keeps every level twofold, so no band's spins are split.", "Coordinates of k are in the reciprocal axes of the conventional cell.", "The remaining notes are on the crystal's structure and ground state.", "In a crystal of molecules, the gap in r²SCAN+rVV10 was typically 35 to 45% narrower than by G₀W₀ in our tests."], "structure": {"cell": {"a": 11.057, "b": 6.29, "c": 4.815}, "sites": [["C", "4c", 0.2107, 0.25, 0.1601], ["H", "4c", 0.2354, 0.25, 0.3792], ["H", "4c", 0.4232, 0.25, 0.6882], ["H", "8d", 0.043, 0.1203, 0.2282], ["H", "8d", 0.0749, 0.092, 0.7023], ["H", "8d", 0.2473, 0.1093, 0.0592], ["B", "4c", 0.0335, 0.25, 0.8137], ["N", "4c", 0.0778, 0.25, 0.1277]], "relaxed_in": "r²SCAN+rVV10", "starting_structure": "a measured one from the Crystallography Open Database"}, "values": {"r²SCAN_gap_without_the_coupling_eV": 6.83, "r²SCAN_gap_with_the_coupling_eV": 6.83, "valence_top_at": "near k = (0, 0, 0.21)", "conduction_bottom_at": "Γ", "valence_spin_splitting_meV": 0, "valence_spin_splitting_coefficient_α_eV_Å": 0, "conduction_spin_splitting_meV": 0, "conduction_spin_splitting_coefficient_α_eV_Å": 0}, "ground_state": {"method": "r²SCAN+rVV10", "program": "dft", "energy_above_hull_meV_per_atom": 132, "magnetic_order": "none"}, "notes_on_the_results": {"notes": ["Without the coupling, neither edge is a threefold level that lies clear of the other bands, so no split-off energy is given.", "The remaining notes are on the crystal's structure and ground state.", "Its volume ends 7% smaller than in the measured structure from which it began. The calculation leaves out thermal and zero-point expansion."]}, "run_times": {"this_property": ["r²SCAN single point (44 atoms, 24 k-points): 8 s on 4 vCPUs (AMD EPYC).", "r²SCAN single point (44 atoms, 120 k-points): 8 s on 16 vCPUs (AMD EPYC).", "r²SCAN single point with band energies, 2 runs (44 atoms, 24 k-points): 5 s (bands at 15 k-points) and 7 s (bands at 68 k-points) on 16 vCPUs (AMD EPYC).", "r²SCAN single point with band energies (44 atoms, 24 k-points, bands at 7 k-points): 10 s on 4 vCPUs (AMD EPYC).", "r²SCAN+SOC single point with band energies (44 atoms, 24 k-points, with a search for the band edges over many further k-points): 14 s on 16 vCPUs (AMD EPYC).", "Together these used 10 vCPU-minutes."]}}